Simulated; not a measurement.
{"formula": "Tl2HfSb2O6", "space_group": "C2/m", "property": "orbital make-up of the electronic states", "method": {"name": "r²SCAN+rVV10, with Löwdin's projections of the states", "program": "our DFT code", "known_error": "In our tests on 61 crystals, our DFT code and VASP agreed within 0.05 eV on a centre and 1 point on a share nine times in ten, but another choice of orbitals often changes a share by 10 to 60% of itself, and typically moves a centre by 0.1 eV, or by 0.3 for an early metal's d and 0.7 for a metal's p."}, "notes": ["Our DFT code projects the states on free atoms' orbitals, made orthogonal by Löwdin's method, and our own script averages over energy, so counts and shares are approximate.", "A shell's centre is the mean energy of the middle 80% of its filled states, over all its element's atoms, and its marks are the means around their 10% and 90% points. Its count includes its share of the bonds, so a formally empty shell has one too.", "What a shell has below the lowest energy that is counted, as in the 2s bands of N, O and F, is left out, so its count can be short.", "Energies are from the valence-band top, and states are counted down to −12 eV, or −17 for Tl 6s and Sb 5s. A shell may have gaps between its marks, so its centre is a mean and needn't be a level. Weight in a distant band can pull a mark far out, and the centre too.", "The shares of the highest filled and the lowest empty state are means over any states that are degenerate with them. Those within 0.3 eV can differ, since a flatter band nearby can outweigh that state.", "The rest of the states lies in shells that aren't named, such as most elements' outer s, or in no orbital, as between the atoms. Most metals' empty p shells aren't projected on, so their neighbours' counts and shares take in part of that weight.", "These states are calculated without spin–orbit coupling, which would split Hf 5d, Sb 5p and Tl 6p."], "caution": "The crystal's structure or ground state is in some doubt; see the notes after the results.", "values": {"filled_shells": {"Tl 6s": {"electrons_per_atom": 1.8, "centre_eV": -4.2, "lower_mark_eV": -6.4, "upper_mark_eV": -1.4}, "Tl 6p": {"electrons_per_atom": 0.8, "centre_eV": -3.6, "lower_mark_eV": -7.2, "upper_mark_eV": -1.3}, "Hf 5d": {"electrons_per_atom": 1.7, "centre_eV": -4.42, "lower_mark_eV": -7.0, "upper_mark_eV": -2.3}, "Sb 5s": {"electrons_per_atom": 1.3, "centre_eV": -7.12, "lower_mark_eV": -9.2, "upper_mark_eV": -1.1}, "Sb 5p": {"electrons_per_atom": 1.6, "centre_eV": -4.36, "lower_mark_eV": -6.5, "upper_mark_eV": -1.4}, "O 2p": {"electrons_per_atom": 5.0, "centre_eV": -3.43, "lower_mark_eV": -6.4, "upper_mark_eV": -1.7}}, "shares_within_0.3_eV_of_the_valence_band_top_percent": {"O 2p": 44, "Sb 5s": 22, "Tl 6s": 15, "Sb 5p": 11, "Tl 6p": 4, "Hf 5d": 1, "the rest": 3}, "shares_within_0.3_eV_of_the_conduction_band_bottom_percent": {"Tl 6p": 49, "Sb 5p": 21, "O 2p": 18, "Hf 5d": 2, "Tl 6s": 1, "the rest": 9}, "shares_of_the_highest_filled_state_percent": {"O 2p": 44, "Sb 5s": 25, "Tl 6s": 14, "Sb 5p": 10, "Tl 6p": 4, "the rest": 3}, "shares_of_the_lowest_empty_state_percent": {"Tl 6p": 50, "Sb 5p": 20, "O 2p": 17, "Hf 5d": 3, "the rest": 10}}, "structure": {"cell": {"a": 9.339, "b": 5.896, "c": 7.309, "beta": 108.29}, "sites": [["Tl", "4i", 0.2229, 0, 0.6612], ["Hf", "2a", 0, 0, 0], ["Sb", "4i", 0.4013, 0, 0.2514], ["O", "4i", 0.2278, 0, 0.0204], ["O", "8j", -0.0292, 0.2568, 0.7935]], "relaxed_in": "r²SCAN+rVV10", "starting_structure": "a calculated one from the Alexandria database"}, "ground_state": {"method": "r²SCAN+rVV10", "program": "our DFT code", "energy_above_hull_meV_per_atom": 88, "magnetic_order": "none"}, "notes_on_the_results": {"notes": ["The remaining notes are on the crystal's structure and ground state.", "The crystal's relaxation moved far from the starting structure.", "At its size, the gap in r²SCAN+rVV10 is typically 20 to 40% too narrow, by our tests, and can be under half the real one."]}, "run_times": {"this_property": ["Our DFT code, r²SCAN+rVV10 single point with density of states (11 atoms, 180 k-points, 968-point k-mesh for the density of states): 25 s on 16 vCPUs (Intel Xeon)."]}}